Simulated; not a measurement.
{"formula": "Sr3MoN4", "space_group": "C2/c", "property": "refractive index and optical absorption", "method": {"name": "r²SCAN by independent particles, moved to HSE06's gap, without excitons, local fields, phonons or spin–orbit coupling", "program": "dft", "known_error": "In our tests on 54 crystals with direct gaps over 1.2 eV, it missed the refractive index measured below the gap by 3% on average, while Abbe numbers were about a quarter too high, and absorption near the edge was often only half the measured."}, "notes": ["The onsets share the error of HSE06's gap. In our tests on 150 semiconductors to which it gave 1 to 4 eV, HSE06 missed the measured gap by 0.3 eV on average, and was up to about 1 eV too narrow in ionic ones.", "The remaining notes are on the crystal's structure and ground state.", "The gap in r²SCAN is typically 20 to 30% too narrow, by our tests."], "values": {"refractive_index_at_long_wavelengths": 2.27, "electronic_permittivity": 5.15, "refractive_index_at_589_nm": 2.39, "refractive_index_at_589_nm_by_polarisation": {"nearly perpendicular to the bc plane": 2.37, "at 4° from c": 2.38, "along b": 2.42}, "birefringence_at_long_wavelengths": 0.039, "birefringence_at_589_nm": 0.046, "abbe_number": 13, "onset_of_direct_absorption_at_1_per_μm_eV": 3.19, "onset_above_band_gap_eV": 0.18, "onset_of_direct_absorption_at_10_per_μm_eV": 3.72, "direct_absorption_at_589_nm_per_μm": 0, "efficiency_of_an_ideal_solar_cell_0.5_μm_thick_by_direct_absorption_percent": 2.9}, "structure": {"cell": {"a": 17.855, "b": 10.307, "c": 9.899, "beta": 98}, "sites": [["Sr", "4e", 0, 0.0136, 0.25], ["Sr", "8f", 0.0219, 0.3392, 0.588], ["Sr", "8f", 0.1537, 0.2344, 0.0998], ["Sr", "8f", 0.1773, 0.1279, 0.4542], ["Sr", "8f", 0.1859, 0.4651, 0.7983], ["Mo", "4e", 0, 0.3346, 0.25], ["Mo", "8f", 0.1758, 0.1479, 0.7882], ["N", "8f", 0.0505, 0.2224, 0.3776], ["N", "8f", 0.065, 0.4335, 0.1568], ["N", "8f", 0.0978, 0.2536, 0.8359], ["N", "8f", 0.1396, 0.0023, 0.6921], ["N", "8f", 0.2348, 0.2468, 0.684], ["N", "8f", 0.2396, 0.0947, 0.9432]], "relaxed_in": "r²SCAN", "starting_structure": "a measured one from the Crystallography Open Database"}, "ground_state": {"method": "r²SCAN", "program": "dft", "energy_above_hull_meV_per_atom": 0, "magnetic_order": "none"}, "notes_on_the_results": {"notes": ["Every transition is moved up by 0.66 eV, which makes the least direct gap 3.01 eV, as in HSE06. That is also its band gap.", "The transition across r²SCAN's least direct gap, at Γ, is weak: its Kane energy 2|p|²/m is 0.03 eV, as a mean over polarisations. The first transition at that point whose mean Kane energy is 1 eV or more lies 1.53 eV higher.", "The polarisations' onsets lie close together: their spread, from where one reaches 1 per μm to where all do, is 0.04 eV.", "Up to 10 eV, the mean ε₂, smoothed, has peaks of 6.3 at 4.7 eV and 6.0 at 6.9 eV.", "Sunlight (AM1.5G) offers 1.8 mA/cm² above the band gap of 3.01 eV, of which a film 500 nm thick on a mirror, with no reflection at its front, absorbs 1.2. With only the radiative loss of a perfect absorber with that gap, a film's efficiency would be 2.9%."]}, "run_times": {"this_property": ["HSE06 single point with band energies (48 atoms, 15 k-points, bands at 5 k-points): 74 s on 32 vCPUs (AMD EPYC).", "r²SCAN single point with independent-particle optics, 2 runs (48 atoms, 24 k-points): 84 s (1 k-point for the optics, 194 empty bands) and 19 min (295 empty bands) on 16 vCPUs (AMD EPYC).", "Together these used 6.1 vCPU-hours."]}}